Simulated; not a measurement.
{"formula": "C8H9NO4S", "space_group": "P-1", "property": "band gap", "method": {"name": "HSE06, without phonons or spin–orbit coupling, but for the values that name the coupling", "program": "dft", "known_error": ""}, "notes": ["Coordinates of k are in the reciprocal axes of the conventional cell."], "values": {"band_gap_eV": 3.77, "gap_type": "indirect", "valence_top_at": "zone-boundary point k = (0.5, −0.5, 0)", "conduction_bottom_at": "zone-boundary point k = (0, 0.5, 0)", "least_direct_gap_eV": 3.91, "least_direct_gap_at": "Γ", "band_gap_with_spin_orbit_eV": 3.77}, "structure": {"cell": {"a": 5.046, "b": 8.666, "c": 10.516, "alpha": 77.06, "beta": 88.08, "gamma": 91.52}, "sites": [["C", "2i", 0.0277, 0.3957, 0.1805], ["C", "2i", 0.1125, 0.3094, 0.7735], ["C", "2i", 0.1083, 0.68, 0.1424], ["C", "2i", 0.1915, 0.5921, 0.7388], ["C", "2i", 0.1739, 0.5311, 0.1217], ["C", "2i", 0.1816, 0.2129, 0.4878], ["C", "2i", 0.261, 0.4471, 0.7156], ["C", "2i", 0.2719, 0.8197, 0.0776], ["H", "2i", -0.0168, 0.1586, 0.4962], ["H", "2i", 0.0809, 0.2818, 0.1627], ["H", "2i", 0.0421, 0.0737, 0.792], ["H", "2i", 0.1711, 0.34, 0.4803], ["H", "2i", 0.3091, 0.6973, 0.6937], ["H", "2i", 0.2956, 0.1885, 0.4051], ["H", "2i", 0.3428, 0.5245, 0.0576], ["H", "2i", 0.4349, 0.4393, 0.6547], ["H", "2i", 0.4298, 0.1068, 0.0376], ["O", "2i", 0.2361, 0.9551, 0.095], ["O", "2i", 0.3432, 0.9591, 0.6467], ["O", "2i", 0.3906, 0.7894, 0.3812], ["O", "2i", 0.4625, 0.7925, -0.002], ["N", "2i", 0.1804, 0.1617, 0.7533], ["S", "2i", 0.3552, 0.129, 0.6274]], "relaxed_in": "r²SCAN+rVV10", "starting_structure": "a measured one from the Crystallography Open Database"}, "ground_state": {"method": "r²SCAN+rVV10", "program": "dft", "energy_above_hull_meV_per_atom": 206, "band_gap_eV": 3.02, "magnetic_order": "none"}, "notes_on_the_results": {"notes": ["Spin–orbit coupling doesn't change the gap in r²SCAN on this structure, and so is taken not to change HSE06's.", "The remaining notes are on the crystal's structure and ground state.", "Its volume ends 6% smaller and its cell's c ends 6% shorter than in the measured structure from which it began. The calculation leaves out thermal and zero-point expansion."]}, "run_times": {"this_property": ["HSE06 single point with band energies (46 atoms, 12 k-points, bands at 5 k-points): 15 s on 16 vCPUs (AMD EPYC).", "r²SCAN single point, 2 runs (46 atoms): 5 s (24 k-points) and 18 s (96 k-points) on 16 vCPUs.", "r²SCAN single point with band energies, 2 runs (46 atoms, 24 k-points): 10 s (bands at 60 k-points) and 18 s (bands at 109 k-points) on 16 vCPUs (AMD EPYC).", "r²SCAN+SOC single point with band energies (46 atoms, 24 k-points, with a search for the band edges over many further k-points): 19 s on 16 vCPUs (AMD EPYC).", "Together these used 23 vCPU-minutes.", "Of these, the runs added for a study of the band edges with spin–orbit coupling (methods run: r²SCAN, r²SCAN+SOC) used 19 vCPU-minutes.", "A calculation may also rest on runs that weren't added for it."]}}